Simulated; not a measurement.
{"formula": "C15H13Cl2CoN5S", "space_group": "P-1", "property": "Bader charges", "method": {"name": "r²SCAN+rVV10, with Bader's analysis of the density", "program": "our DFT code", "known_error": "In our tests on over 100 crystals, our DFT code's and VASP's mean charges of an element differed by 0.01 e in the median, and by about 0.3 e at most, in perchlorates, where our DFT code's match a calculation with all the electrons."}, "notes": ["Sites are numbered by element in the order of the structure's list, and are given only where an element's atoms differ by 0.05 e or more.", "A Bader charge is not an oxidation state: in a salt it's usually smaller, and in an alloy it also counts how the atoms share the space.", "Our own script averages the atoms' charges, and gives any maximum of the density on a bond between two like atoms of a non-metal or metalloid to those atoms.", "The remaining notes are on the crystal's structure and ground state.", "Without a U, the gap in r²SCAN+rVV10 of a compound with moments on an open d shell can be several times too narrow.", "r²SCAN+rVV10 can choose the wrong magnetic order, or give one to a crystal that really has none."], "caution": "The crystal's structure or ground state is in some doubt; see the notes after the results.", "structure": {"cell": {"a": 8.274, "b": 8.783, "c": 13.354, "alpha": 78.03, "beta": 80.05, "gamma": 67.76}, "sites": [["Co", "2i", 0.1874, 0.1005, 0.1897], ["C", "2i", 0.0157, 0.7184, 0.2419], ["C", "2i", 0.0483, 0.7818, 0.32], ["C", "2i", 0.0892, 0.1381, 0.6112], ["C", "2i", 0.178, 0.8683, 0.8567], ["C", "2i", 0.1562, 0.2654, 0.7636], ["C", "2i", 0.2079, 0.5986, 0.6605], ["C", "2i", 0.2138, 0.3677, 0.9911], ["C", "2i", 0.2605, 0.1221, 0.6193], ["C", "2i", 0.2662, 0.682, 0.5702], ["C", "2i", 0.2963, 0.1867, 0.6959], ["C", "2i", 0.3207, 0.5263, 0.737], ["C", "2i", 0.3481, 0.8461, 0.8815], ["C", "2i", 0.4322, 0.6924, 0.5578], ["C", "2i", 0.4581, 0.379, 0.3638], ["C", "2i", 0.4864, 0.5368, 0.7272], ["N", "2i", 0.0429, 0.884, 0.8356], ["N", "2i", 0.155, 0.2803, 0.9428], ["N", "2i", 0.19, 0.3293, 0.8449], ["N", "2i", 0.2639, 0.4444, 0.8326], ["N", "2i", 0.2819, 0.4703, 0.9222], ["H", "2i", 0.0649, 0.0843, 0.552], ["H", "2i", 0.1191, 0.6598, 0.1854], ["H", "2i", 0.0767, 0.5946, 0.672], ["H", "2i", 0.181, 0.7732, 0.3247], ["H", "2i", 0.1801, 0.7414, 0.51], ["H", "2i", 0.34, 0.9424, 0.9244], ["H", "2i", 0.3673, 0.0561, 0.5669], ["H", "2i", 0.3304, 0.3673, 0.3729], ["H", "2i", 0.4012, 0.7248, 0.9289], ["H", "2i", 0.436, 0.8515, 0.8109], ["H", "2i", 0.4294, 0.1714, 0.7055], ["H", "2i", 0.4322, 0.5201, 0.21], ["H", "2i", 0.4748, 0.7583, 0.4867], ["S", "2i", 0.208, 0.3539, 0.1213], ["Cl", "2i", 0.2306, 0.0802, 0.3543], ["Cl", "2i", 0.3875, 0.8801, 0.128]], "relaxed_in": "r²SCAN+rVV10", "starting_structure": "a measured one from the Crystallography Open Database"}, "values": {"mean_charges_e": {"Co": 1.17, "C": 0.15, "N": -0.64, "H": 0.1, "S": -0.12, "Cl": -0.68}, "charges_of_unlike_sites_e": {"C1": 0.01, "C2": -0.01, "C3": -0.02, "C4": 0.98, "C5": 0.25, "C6": 0.01, "C7": 0.75, "C8": -0.02, "C9": 0.0, "C10": -0.01, "C11": 0.26, "C12": 0.07, "C13": -0.02, "C14": -0.01, "C15": 0.01, "N1": -1.41, "N2": -0.54, "N3": -0.34, "N4": -0.34, "N5": -0.55, "H1": 0.09, "H2": 0.11, "H3": 0.1, "H4": 0.08, "H5": 0.08, "H6": 0.14, "H7": 0.07, "H8": 0.09, "H9": 0.12, "H10": 0.11, "H11": 0.12, "H12": 0.1, "H13": 0.07}, "mean_basin_volumes_Å3": {"Co": 12.0, "C": 10.8, "N": 13.0, "H": 6.3, "S": 28.1, "Cl": 33.7}}, "ground_state": {"method": "r²SCAN+rVV10", "program": "our DFT code", "energy_above_hull_meV_per_atom": 321, "magnetic_order": "antiferromagnetic", "kind_of_order_is_decided_in_this_method": false}, "notes_on_the_results": {"notes": ["The basins leave out 5% of the cell, where the density is under 0.001 electrons per bohr³.", "The remaining notes are on the crystal's structure and ground state.", "Its volume ends 6% smaller than in the measured structure from which it began. The calculation leaves out thermal and zero-point expansion.", "The magnetic order is undecided, since the lowest states are too close to rank with confidence."]}, "run_times": {"this_property": ["Our DFT code, r²SCAN+rVV10 single point with Bader charges (74 atoms, 60 k-points, spin-polarised): 4.7 min on 16 vCPUs (AMD EPYC)."]}}